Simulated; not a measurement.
{"formula": "Zn2GaAl2", "space_group": "C2/m", "property": "relaxed structure and formation energy", "method": {"name": "r²SCAN", "program": "dft", "known_error": "On alloys and other crystals with few anions or none in our tests, it missed measured formation enthalpies by 0.05 eV per atom and volumes by 1.5% on average. Its competing phases and elements may have used any of our builds. Put on one zero, their energies agreed within 0.13 meV per atom in nine of ten, but about one magnetic run in fifty ended in another state."}, "notes": ["A learned potential took the relaxation's first steps, and DFT finished it. No distortion of lower symmetry was looked for, except any that an order of spins or orbitals brings, so the crystal may be unstable against one.", "The hull is built from a list of measured and predicted phases of these elements, in the same method. Most of those were relaxed by a learned potential and then loosely by DFT, which in a few left the potential's cell as it was.", "The states at the Fermi level are averaged over about 0.1 eV.", "The formation energy is relative to hcp Zn, α-Ga and fcc Al.", "Our list of phases has no other structure of this formula, so none was compared."], "caution": "Some of these results are doubtful; see the notes after them.", "values": {"formation_energy_eV_per_atom": 0.105, "energy_above_hull_meV_per_atom": 105, "cohesive_energy_eV_per_atom": 2.49, "band_gap_eV": 0.0, "states_at_fermi_level_per_eV_per_atom": 0.35, "unenhanced_sommerfeld_coefficient_mJ_per_K2_per_mol_of_atoms": 0.84, "density_g_per_cm3": 5.18, "volume_Å3_per_atom": 16.33, "magnetic_order": "none", "dimensions_of_bonding": 3, "is_polar": false, "nearest_neighbours_Å": {"Zn–Zn": 2.52, "Zn–Al": 2.62, "Ga–Al": 2.66}, "neighbours": {"Zn": "4 Zn (1 at 2.52, 2 at 2.81 and 1 at 2.89 Å), 4 Al (1 at 2.62, 1 at 2.72 and 2 at 2.82 Å) and 2 Ga at 2.72 Å", "Ga": "2 Al at 2.66 Å, 4 Zn at 2.72 Å and 2 Ga at 2.81 Å", "Al": "4 Zn (1 at 2.62, 1 at 2.72 and 2 at 2.82 Å), 1 Ga at 2.66 Å and 6 Al (2 at 2.81, 2 at 2.86 and 2 at 2.95 Å)"}, "lowest_mixture_of_other_formulas": [{"formula": "Al", "share_of_atoms": 0.4}, {"formula": "Zn", "share_of_atoms": 0.4}, {"formula": "Ga", "share_of_atoms": 0.2}], "energy_above_that_mixture_meV_per_atom": 105}, "structure": {"cell": {"a": 12.072, "b": 4.825, "c": 2.811, "beta": 85.67}, "sites": [["Zn", "4i", 0.4048, 0, 0.2185], ["Ga", "2a", 0, 0, 0], ["Al", "4i", 0.2164, 0, 0.7438]], "relaxed_in": "r²SCAN", "before_relaxation": {"source": "a calculated one from the Alexandria database", "space_group": "C2/m", "cell": {"a": 11.993, "b": 5.011, "c": 2.806, "beta": 90.87}, "sites": [["Zn", "4i", 0.4062, 0, 0.2391], ["Ga", "2a", 0, 0, 0], ["Al", "4i", 0.2147, 0, 0.7181]]}}, "notes_on_the_results": {"notes": ["In a separate calculation of its elastic constants at 0 K, a strain lowered the structure's energy, so it came out mechanically unstable. These values are for it undistorted.", "No lower state came from starting with parallel spins."]}, "run_times": {"relaxation_and_ground_state": ["The learned potential PET-MAD, first guess at the structure, which DFT may not use (5 atoms): 16 s on 4 vCPUs (AMD EPYC).", "r²SCAN single point, 5 runs (5 atoms): from 5 s (360 k-points, light settings) to 21 s (112 k-points, spin-polarised) on 4 vCPUs, summing to 68 s.", "r²SCAN relaxation, 2 runs (5 atoms): 8 s (448 k-points, 8 steps) and 20 s (1,080 k-points, 9 steps) on 16 vCPUs (AMD EPYC).", "r²SCAN single point with band energies (5 atoms, 560 k-points, bands at 695 k-points): 10 s on 16 vCPUs (AMD EPYC).", "Together these used 16 vCPU-minutes."]}}